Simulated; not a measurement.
{"property": "capture of carriers at a defect's level", "host": "β-Si₃N₄", "formula": "Si3N4", "space_group": "P6_3/m", "defect": "Re on a site of Si", "symbol": "Re_Si", "level": "(+1/0)", "series": ["Capture at the levels of Re_Si in β-Si₃N₄", "Capture at the (+1/0) level of Re_Si in β-Si₃N₄, alone and with a neighbouring defect", "Capture at the (+1/0) level of defects on a site of Si in β-Si₃N₄", "Capture at the (+1/0) level of Re on a cation's site, in several hosts"], "method": "Every value is calculated by DFT, and not measured, in our plane-wave PAW DFT code. Each is under its method's name: the screened hybrid HSE06; DD-r²SCAN, which is r²SCAN with a share of 1/ε∞ = 0.248 of unscreened exact exchange; the middle-range hybrid HISS; or plain r²SCAN, whose gap is too narrow. The cell has 168 sites, on r²SCAN's lattice, with one mean-value k-point and smooth cutoffs centred on 480 eV (HSE06 and HISS) and 510 eV (DD-r²SCAN and r²SCAN). Each charge's start came from a search of many sites, shapes and spins in r²SCAN and HSE06. HSE06 relaxed those starts. To find two states that a downhill path joins, one charge's structure is then given the other charge and relaxed. Each method relaxed both states at those spins, and followed each along the line through the minima, with closed shells kept unpolarised. Lower electronic states were searched for at both minima's structures, and not at the other points. The points take a looser SCF tolerance than the default, which moved a test's energy by under 0.2 meV. Where the carrier leaves its orbital on the defect, the difference of the two curves is extended as a straight line. Levels have Kumagai and Oba's correction (Phys. Rev. B 89, 195205), and count from that method's own band edges. The ions beyond the cell are added, as a second vibration that a point charge displaces, to the relaxation energies, Huang–Rhys factors, light, barriers and cross-sections. Cross-sections follow Alkauskas, Yan and Van de Walle (Phys. Rev. B 90, 075202), on each method's anharmonic curves. All take HSE06's electron–phonon coupling with the bands within 26 meV of the edge, uncorrected for the cell's charge, and a point charge's Sommerfeld factor at HSE06's harmonic mean mass. That analysis is by our own code. There is no spin–orbit coupling, dispersion term, vibrational entropy or narrowing of the gap by vibrations.", "lab_check": {"result": "This kind missed most of the marks that were set before it was compared with measurements. Only its levels passed. The figures are HSE06's, mostly for Si, Ge and GaN, and no gate oxide or silicon nitride was checked.", "levels": "Passed in HSE06 and DD-r²SCAN, and missed in the other two. 55 of 57 were found, and missed by 0.13 eV on average (10% of the gap), and by up to 0.67. DD-r²SCAN's missed by 0.13, HISS's by 0.18 and r²SCAN's by 0.28. Differences within a host missed by 0.14 eV, which is 90% of their mean size, though those over 0.2 eV had the right sign in 93% of pairs. The only three in oxides (Ga₂O₃ and ZnO) were all about 0.4 eV too shallow (34 to 71% of their depth). HSE06's gaps of GaN and AlN are 8% too narrow, and the other hybrids' 5 to 16% too wide. Oxides' gaps may be further off.", "relaxation_energies": "Missed. 20 were too large by 0.17 eV on average (53% of the measured mean), as an offset and not a factor, and the other hybrids' were larger still. In GaN about 0.07 eV of that comes from how the measured ones are defined. Changes within a host were good to 28%, and those over 0.1 eV had the right sign in 96% of pairs. Ten phonon energies were 37% too low, largely as they leave out the ions beyond the cell.", "light": "Missed. All 16 energies were too low, by 0.45 eV on average (17%; DD-r²SCAN's missed by 12% and HISS's by 11%) and by up to 1.3 in ZnO, though changes over 0.2 eV within a host all had the right sign. Ten widths in GaN were within 11% on average, but their order was unreliable.", "cross_sections": "Missed badly. 30 of 44 got a value. The 16 that release under three times their relaxation energy were off by a median factor of 10, and by up to 10⁵. The other 14 were off by a median factor of about 6,000, and by up to 10¹⁰ or more, nearly all too low, as were all 7 at attractive centres.", "barriers": "Missed. The cross-sections' own had a value for only 11, which missed by 0.02 eV on average, or as much as their size. Of the 16 classical barriers on the curves, 8 were under 0.1 eV, and the rest were 0.12 to 2.3 eV. So a high barrier or a small cross-section here doesn't show that the real capture is slow."}, "known_error": "A random sample, of 69 levels of 25 defects, was repeated in HSE06 in a cell about twice as large, at one k-point. In gaps over 2 eV the levels moved by 0.3% of the gap on average, the relaxation energies by 1.5% of their mean and the barriers by 5% of theirs. In narrower gaps those were 1.3%, 7% and 27%, the last mostly in a few cases. Cross-sections typically moved under twofold, but at worst by over 10⁵ (in Ge). By the later, fuller set of those repeats, about one in nine distances between the minima, and one in seven Huang–Rhys factors, moved by 10% or more. Searching 26 crossings in all coordinates changed their barriers by about 20% of their mean, and lowered 5 by over 0.1 eV. In a small cell, VASP's HSE06 repeated 172 sums of the two relaxation energies to 0.3% of their mean in the wider gaps, and to 0.5% in the narrower. In one more it ended in another electronic state, and was 55% higher. A barrier that rests on an extended curve is rough. Searching 47 defects again, with three times the random moves, found a state that was over 0.1 eV lower at 5 of their 154 stable charges (3%), all in oxides.", "definitions": "Q is the mass-weighted distance along the straight line from the higher charge's minimum (x = 0) to the lower's (x = 1). A charge's relaxation energy is its energy at the other's structure above its own minimum. Its phonon energy is from the cell's curvature along Q about that minimum, and its Huang–Rhys factor counts the phonons in its relaxation. A barrier on the curves is the least classical energy at which the two states meet, with the carrier at its band's edge. Tunnelling or a crossing off the line can make a real activation energy far lower, and a repulsive centre's field adds to it. Marcus's is (released − λ)²/4λ, for the mean relaxation energy λ, where the two are within twofold. A capture is inverted if it releases more than the final charge's relaxation energy. Light's energies are vertical ones, between the level and that band's edge. They're given where they lie in the gap and both charges keep the carrier on the defect, and don't show that it glows. A width is at half height, for a Gaussian. It takes one vibration along the line for all those in the cell, and so is narrower than they would give wherever soft and stiff ones both take part. A cross-section is for direct capture by many phonons alone, into one final structure, and is the coefficient over √(3kT/m), with the density-of-states mass. It leaves out capture through excited or hydrogen-like states, other vibrations, Auger capture and light, so a real one can be far larger. The carrier is taken to be in its band, though many oxides trap holes by themselves. A host's atom between the sites, with an empty site beside it, has sometimes just swung aside by about 1 Å, with its bonds whole. A small v is a vacancy.", "band_gap_eV": {"HSE06": 5.77, "DD-r²SCAN": 6.95, "HISS": 6.62, "r²SCAN": 4.99}, "level_above_valence_band_eV": {"HSE06": 2.16, "DD-r²SCAN": 2.73, "HISS": 2.56, "r²SCAN": 1.71}, "distance_between_the_minima_u½Å": {"HSE06": 1.72, "DD-r²SCAN": 1.74, "HISS": 1.66, "r²SCAN": 1.75}, "longest_move_of_an_atom_Å": {"HSE06": 0.11, "DD-r²SCAN": 0.11, "HISS": 0.11, "r²SCAN": 0.11}, "part_of_each_relaxation_energy_from_ions_beyond_the_cell_eV": 0.21, "states": [{"charge": 1, "net_spin_μB": 2, "structure_in_HSE06": "One Re lies on a 4-fold site of Si, with 4 N at 1.84 to 1.94 Å.", "relaxation_energy_eV": {"HSE06": 0.63, "DD-r²SCAN": 0.66, "HISS": 0.67, "r²SCAN": 0.61}, "phonon_energy_meV": {"HSE06": 35, "DD-r²SCAN": 35, "HISS": 38, "r²SCAN": 33}, "Huang_Rhys_factor": {"HSE06": 14.0, "DD-r²SCAN": 14.0, "HISS": 14.0, "r²SCAN": 14.0}}, {"charge": 0, "net_spin_μB": 1, "structure_in_HSE06": "One Re lies 0.34 Å from a 4-fold site of Si, with 5 N at 1.88 to 2.58 Å.", "relaxation_energy_eV": {"HSE06": 0.62, "DD-r²SCAN": 0.64, "HISS": 0.66, "r²SCAN": 0.6}, "phonon_energy_meV": {"HSE06": 35, "DD-r²SCAN": 35, "HISS": 38, "r²SCAN": 33}, "Huang_Rhys_factor": {"HSE06": 13.0, "DD-r²SCAN": 14.0, "HISS": 14.0, "r²SCAN": 13.0}}], "electron_capture": {"reaction": "Re_Si(+1) + e⁻ → Re_Si(0)", "centre": "attractive", "energy_released_eV": {"HSE06": 3.6, "DD-r²SCAN": 4.22, "HISS": 4.07, "r²SCAN": 3.28}, "barrier_rests_on_an_extended_curve_in": "r²SCAN", "barrier_on_the_curves_eV": {"HSE06": "over 2.5", "DD-r²SCAN": "over 2.5", "HISS": "over 2.5", "r²SCAN": "over 2.5"}, "Marcus's_barrier_eV": {"HSE06": "over 2.5", "DD-r²SCAN": "over 2.5", "HISS": "over 2.5", "r²SCAN": "over 2.5"}, "emitted_light_eV": {"HSE06": 2.99, "DD-r²SCAN": 3.58, "HISS": 3.41, "r²SCAN": 2.68}, "its_width_at_0_K_eV": {"HSE06": 0.47, "DD-r²SCAN": 0.48, "HISS": 0.49, "r²SCAN": 0.46}, "absorbed_light_that_frees_the_carrier_eV": {"HSE06": 4.23, "DD-r²SCAN": 4.88, "HISS": 4.74, "r²SCAN": 3.89}, "doubts_on_the_cross_section": "In HSE06 the capture releases over three times its relaxation energy, where one vibration gives far too little, and other routes usually take over. An attractive centre often captures much faster through its hydrogen-like states.", "direct_multiphonon_cross_section_at_300_K_cm²": {"HSE06": "under 1e-24", "DD-r²SCAN": "under 1e-24", "HISS": "under 1e-24", "r²SCAN": "under 1e-24"}, "in_HSE06": {"coupling_eV_per_u½Å": 0.013, "coupling_taken_at": "Re_Si(0)", "Sommerfeld_factor_at_300_K": 14.0}}, "hole_capture": {"reaction": "Re_Si(0) + h⁺ → Re_Si(+1)", "centre": "neutral", "energy_released_eV": {"HSE06": 2.16, "DD-r²SCAN": 2.73, "HISS": 2.56, "r²SCAN": 1.71}, "Marcus's_barrier_eV": {"HSE06": 0.96, "DD-r²SCAN": 1.66, "HISS": 1.35, "r²SCAN": 0.51}, "emitted_light_eV": {"HSE06": 1.54, "DD-r²SCAN": 2.07, "HISS": 1.89, "r²SCAN": 1.1}, "its_width_at_0_K_eV": {"HSE06": 0.48, "DD-r²SCAN": 0.49, "HISS": 0.49, "r²SCAN": 0.47}, "absorbed_light_that_frees_the_carrier_eV": {"HSE06": 2.78, "DD-r²SCAN": 3.37, "HISS": 3.22, "r²SCAN": 2.3}, "doubts_on_the_cross_section": "In HSE06 the capture releases over three times its relaxation energy, where one vibration gives far too little, and other routes usually take over.", "direct_multiphonon_cross_section_at_300_K_cm²": {"HSE06": 7.6e-22, "DD-r²SCAN": "under 1e-24", "HISS": 6.1e-24, "r²SCAN": 2.3e-19}, "in_HSE06": {"coupling_eV_per_u½Å": 0.0082, "coupling_taken_at": "Re_Si(+1)", "Sommerfeld_factor_at_300_K": 1.0, "coefficient_at_300_K_cm³_per_s": 8.8e-15, "cross_section_cm²": {"150 K": 3.8e-22, "450 K": 2.1e-21}, "its_activation_energy_near_300_K_eV": 0.05}}, "agreement_between_methods": {"the_level_lies": {"in the gap's lower half": "HSE06, DD-r²SCAN, HISS and r²SCAN"}, "the_lower_barrier_on_the_curves_is": {"the hole's": "HSE06, DD-r²SCAN, HISS and r²SCAN"}, "the_electron's_capture_is": {"inverted": "HSE06, DD-r²SCAN, HISS and r²SCAN"}, "the_hole's_capture_is": {"inverted": "HSE06, DD-r²SCAN, HISS and r²SCAN"}, "range_of_λ_among_the_hybrids_as_percent_of_its_mean": 7}, "atoms_in_HSE06": {"orbital_that_takes_the_carrier": "By Löwdin's projections at x = 0.5 and one k-point, which can make like atoms differ, it has 71% on Re1 (mostly d) and 9% on N4 (mostly p), and 1% on the half of the atoms that is furthest from the defect.", "bonds_and_near_distances_that_change_most_Å_from_+1_to_0": ["N5–Re1 2.694 → 2.582", "N4–Re1 1.940 → 2.044", "Si1–N1 1.740 → 1.699", "N1–Re1 1.844 → 1.884", "Si2–N4 1.760 → 1.721", "Si3–N4 1.760 → 1.721"], "columns": "atom | place at x = 0, in Å from the defect's middle | move to x = 1, in Å | moments at x = 0 and 1, in μB | Bader charges likewise", "nearest_atoms": ["Re1 | 0.00 0.00 0.00 | -0.11 0.01 0.00 | 1.33 0.70 | 2.13 1.83", "N1 | 0.43 1.79 0.00 | -0.01 0.02 0.00 | 0.04 0.00 | -1.92 -2.00", "N2 | -0.67 -0.71 -1.63 | -0.01 0.01 -0.06 | 0.12 0.08 | -1.98 -2.07", "N3 | -0.67 -0.71 1.63 | -0.01 0.01 0.06 | 0.12 0.08 | -1.98 -2.07", "N4 | 1.75 -0.83 0.00 | -0.01 -0.01 0.00 | 0.12 0.02 | -1.98 -2.11", "N5 | -2.25 1.48 0.00 | 0.01 -0.01 0.00 | 0.00 0.00 | -2.33 -2.33", "Si1 | -1.03 2.74 0.00 | 0.02 0.00 0.00 | 0.02 0.00 | 3.19 3.19", "Si2 | 2.61 -1.28 -1.47 | -0.02 0.01 0.03 | 0.02 0.01 | 3.18 3.18", "Si3 | 2.61 -1.28 1.47 | -0.02 0.01 -0.03 | 0.02 0.01 | 3.18 3.18"]}, "curves_in_HSE06": {"columns": "x | Q in u½Å | the cell's energy in eV above its own minimum, of Re_Si(+1) | of Re_Si(0). Brackets mark a point that the curve leaves out, as one charge's electrons are changing their state there or before it, and a dash one that wasn't obtained.", "points": ["-2.43 | -4.18 | 2.621 | 4.453", "-1.81 | -3.10 | 1.410 | 3.000", "-1.19 | -2.04 | 0.603 | 1.868", "-0.58 | -0.99 | 0.141 | 0.996", "0.00 | 0.00 | 0.000 | 0.411", "0.25 | 0.43 | 0.026 | 0.234", "0.50 | 0.86 | 0.105 | 0.105", "0.75 | 1.29 | 0.236 | 0.026", "1.00 | 1.72 | 0.420 | 0.000", "1.58 | 2.71 | 1.042 | 0.144", "2.17 | 3.73 | 1.976 | 0.605", "2.78 | 4.76 | 3.217 | 1.404", "3.40 | 5.84 | 4.826 | 2.603"]}, "host_crystal": {"primitive_cell_Å": ["0.0000 0.0000 -2.9061", "3.8027 -6.5865 0.0000", "-7.6055 0.0000 0.0000"], "supercell_matrix": [[0, 2, 1], [0, 1, -1], [-4, -1, 0]], "nearest_image_Å": 13.2, "means_over_directions_in_r²SCAN": {"optical_permittivity": 4.02, "static_permittivity": 7.75, "mean_longitudinal_optical_phonon_meV": 130}, "masses_of_one_band_and_valley_in_HSE06": {"electron": {"density_of_states": 0.71, "harmonic_mean": 0.47}, "hole": {"density_of_states": 1.0, "harmonic_mean": 0.96}}}, "run_times": ["HSE06 relaxation and search for lower electronic states in our DFT code, 3 runs (168 atoms): 19 to 32 s each on one H200.", "HSE06 in our DFT code: both charges' relaxations, the points of both curves, and the searches for lower electronic states (168 atoms): 157 s on one H200.", "HSE06 relaxation of the perfect supercell, and band edges in the primitive cell, in our DFT code (168 atoms): 27 s on one H200.", "HSE06 electron–phonon couplings with the band edges in our DFT code (168 atoms): 104 s on one H200.", "DD-r²SCAN in our DFT code: both charges' relaxations, the points of both curves, and the searches for lower electronic states (168 atoms): 236 s on one H200.", "DD-r²SCAN relaxation of the perfect supercell, and band edges in the primitive cell, in our DFT code (168 atoms): 17 s on one H200.", "HISS in our DFT code: both charges' relaxations, the points of both curves, and the searches for lower electronic states (168 atoms): 215 s on one H200.", "HISS relaxation of the perfect supercell, and band edges in the primitive cell, in our DFT code (168 atoms): 37 s on one H200.", "r²SCAN in our DFT code: both charges' relaxations, the points of both curves, and the searches for lower electronic states (168 atoms): 593 s on 32 vCPUs (Intel Xeon).", "r²SCAN relaxation of the perfect supercell, and band edges in the primitive cell, in our DFT code (168 atoms): 12 s on 32 vCPUs (AMD EPYC)."]}